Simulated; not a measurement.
{"series": "S, at the dangling bond that H106 leaves in a stack of SiO₂ on Si(001) (model 3), and in stacks of the same bonding, by the channel's share of Ge", "what_changes": "the channel's share of Ge", "about": "These values are gathered from the members' own records, and the series may have further members that aren't given here. A pair of members is compared in the methods that have both. The methods disagree on it if two put it in opposite orders, each by more than any stated margin, and it's otherwise too close to tell if one is within that margin. Signs are counted likewise. A percentage is null where the mean size is within the margin. Agreement between methods doesn't show that they're right.", "quantities": [{"quantity": "the binding energy against the free atoms or radicals, in eV, with the Fermi level at mid-gap in the material that each member names", "methods_and_checks": [{"for": ["0%: a dangling bond on Si, backed by three Si (a centre of the Pb family), with Si"], "about": "Plane-wave PAW DFT, with waves that fade out about a cutoff of 510 eV and end at 561, the one k-point (¼, ¼, ¼) and 0.01 eV of Gaussian smearing. The meta-GGA r²SCAN and the screened hybrid HSE06 each relaxed all the atoms, at a fixed lattice. The learned potential PET-MAD proposed the forms. Each defect is in its lowest held charge, and a group such as OH is whole unless a note says otherwise. A layer's band edges are calculated apart, in the same functional on a k-mesh, and lined up by the potential at its inner atoms. They are the bulk material's, and lack a thin layer's confinement, though a monolayer's are those of the lone sheet. A crystal's have r²SCAN's shift from spin–orbit coupling, which nothing else has, and a glass's lie in the tails of its bands. Against 10 measured activation energies of H₂'s reaction with dangling bonds and of the H's loss, with zero-point terms, HSE06 was 0.35 eV off on average (16% of their size). That missed our marks, but beat predicting no change between like cases. The others' mean misses were: HISS 0.36 eV (17%), r²SCAN 0.39 eV (18%). At the Si and Ge of a channel, its barriers counted from H₂ in the gas were on average 0.33 eV too low (21%), and its energies to free an H atom 0.48 eV too high (18%). Some of the measured barriers count from H₂ dissolved in the oxide, which could move that first error by 0.1 eV (6%) either way. Those are all in Si, SiGe, SiC or SiO₂, and no other material's, passivant's or step's energy was checked. r²SCAN's anharmonic X–H stretches were on average 2.6% from 12 measured ones, some of them on free surfaces. That failed our check, as it did no better between like cases than predicting no change. Against 10 measured levels of dangling bonds at Si and SiC under SiO₂, HSE06 was 0.58 eV off on average (28% of the gap). That failed our check, as it did no better between like cases than predicting no change. On Si its +1/0 levels were on average 0.31 eV too low (28%), and its 0/−1 levels 0.13 eV too high (12%). On SiC those of a C adatom over a second-layer C, which may not be the measured centre, were 2.01 eV too high (62%). Against 46 measured levels of main-group defects in bulk crystals, placed in the middle of such stacks' channels, HSE06 gave a value for 43, and was 0.13 eV off on average (7% of the gap). That missed our marks, but beat predicting no change between like cases. Against 24 measured levels of transition metals placed likewise, HSE06 was 0.18 eV off on average (13% of the gap). That passed our check. Against 9 measured levels in insulators, which are less surely assigned, HSE06 gave a value for 7, and was 0.54 eV off on average (8% of the insulator's calculated gap), mostly too low. That missed our marks, but beat predicting no change between like cases. Against 36 measured valence offsets at insulators, HSE06 was 0.73 eV off on average (36% of their size), mostly too low. That missed our marks, but beat predicting no change between like cases. HSE06's isotropic hyperfine couplings were a median of 22% from 9 measured ones. That missed our marks, but beat predicting no change between like cases. For SiO₂ on Si(001) (model 3), the HSE06 barrier for holes from Si into amorphous SiO₂, as a mean over its interfaces, is 0.69 eV (15%) under the median of 4 laboratories' measurements. For SiO₂ on Si(001) (model 3), the HSE06 barrier for electrons from the valence edge of Si into amorphous SiO₂, as a mean over its interfaces, is 0.55 eV (13%) under the median of 2 laboratories' measurements. On SiO₂ on Si(001) (model 3): The disorder of so small a cell leaves a built-in field of about 0.5 V/nm in the film, in HSE06, which shifts its levels with depth."}, {"for": ["25%: a dangling bond on Si, backed by two Si and one Ge (a centre of the Pb family), with Si₀.₇₅Ge₀.₂₅"], "about": "Plane-wave PAW DFT, with waves that fade out about a cutoff of 510 eV and end at 561, the one k-point (¼, ¼, ¼) and 0.01 eV of Gaussian smearing. The meta-GGA r²SCAN and the screened hybrid HSE06 each relaxed all the atoms, at a fixed lattice. The learned potential PET-MAD proposed the forms. Each defect is in its lowest held charge, and a group such as OH is whole unless a note says otherwise. A layer's band edges are calculated apart, in the same functional on a k-mesh, and lined up by the potential at its inner atoms. They are the bulk material's, and lack a thin layer's confinement, though a monolayer's are those of the lone sheet. A crystal's have r²SCAN's shift from spin–orbit coupling, which nothing else has, and a glass's lie in the tails of its bands. Against 10 measured activation energies of H₂'s reaction with dangling bonds and of the H's loss, with zero-point terms, HSE06 was 0.35 eV off on average (16% of their size). That missed our marks, but beat predicting no change between like cases. The others' mean misses were: HISS 0.36 eV (17%), r²SCAN 0.39 eV (18%). At the Si and Ge of a channel, its barriers counted from H₂ in the gas were on average 0.33 eV too low (21%), and its energies to free an H atom 0.48 eV too high (18%). Some of the measured barriers count from H₂ dissolved in the oxide, which could move that first error by 0.1 eV (6%) either way. Those are all in Si, SiGe, SiC or SiO₂, and no other material's, passivant's or step's energy was checked. r²SCAN's anharmonic X–H stretches were on average 2.6% from 12 measured ones, some of them on free surfaces. That failed our check, as it did no better between like cases than predicting no change. Against 10 measured levels of dangling bonds at Si and SiC under SiO₂, HSE06 was 0.58 eV off on average (28% of the gap). That failed our check, as it did no better between like cases than predicting no change. On Si its +1/0 levels were on average 0.31 eV too low (28%), and its 0/−1 levels 0.13 eV too high (12%). On SiC those of a C adatom over a second-layer C, which may not be the measured centre, were 2.01 eV too high (62%). Against 46 measured levels of main-group defects in bulk crystals, placed in the middle of such stacks' channels, HSE06 gave a value for 43, and was 0.13 eV off on average (7% of the gap). That missed our marks, but beat predicting no change between like cases. Against 24 measured levels of transition metals placed likewise, HSE06 was 0.18 eV off on average (13% of the gap). That passed our check. Against 9 measured levels in insulators, which are less surely assigned, HSE06 gave a value for 7, and was 0.54 eV off on average (8% of the insulator's calculated gap), mostly too low. That missed our marks, but beat predicting no change between like cases. Against 36 measured valence offsets at insulators, HSE06 was 0.73 eV off on average (36% of their size), mostly too low. That missed our marks, but beat predicting no change between like cases. HSE06's isotropic hyperfine couplings were a median of 22% from 9 measured ones. That missed our marks, but beat predicting no change between like cases. On SiO₂ on strained Si₀.₇₅Ge₀.₂₅(001): The disorder of so small a cell leaves a built-in field of about 0.5 V/nm in the film, in HSE06, which shifts its levels with depth. The alloy's order has two planes of pure Si and two of half Ge in turn, which a trend with depth will follow. The three planes beside interface 2 have no Ge."}], "members": [{"member": "0%: a dangling bond on Si, backed by three Si (a centre of the Pb family), with Si", "note": "The stack was built round an H atom at this site, so a larger passivant may have less room than one that was there as the insulator grew. In HSE06 the passivant isn't only a cap, as it also bonds to other atoms: in charge +1, 0 and −1, Si97. Such a charge's energies aren't those of one bond. With the passivant: In HSE06's charge +1, 0 and −1 the defect's rebonding has left Si102 short of a bond, about 6 Å away and 1.1 Å into the Si from interface 1, Si(001) under SiO₂. In charge 0 an unpaired electron is centred there. A carrier on such an atom counts as staying at the defect, but the place given and the model of the images don't follow it there. ", "HSE06": 3.98, "HISS": 3.98, "r²SCAN": 4.25}, {"member": "25%: a dangling bond on Si, backed by two Si and one Ge (a centre of the Pb family), with Si₀.₇₅Ge₀.₂₅", "note": "At mid-gap HSE06 has the charge 0 when bare, and −1 with the passivant. The stack was built round an H atom at this site, so a larger passivant may have less room than one that was there as the insulator grew. In HSE06 the passivant isn't only a cap, as it also bonds to other atoms: in charge +1, Si105. Such a charge's energies aren't those of one bond. With the passivant: In HSE06's charge +1 every held start rebonded, so that the defect left the site at which it was made, or spread into the glass. A level to a charge that stayed includes that rearrangement, which needn't be undone when the carrier returns.", "HSE06": 3.56, "HISS": 3.43, "r²SCAN": 3.91}], "agreement": {"margin": 0.05, "all methods": {"on_each_member's_sign": {"agree": 2, "disagree": 0}, "on_each_pair's_order": {"agree": 1, "disagree": 0}}, "HISS against HSE06": {"on_each_member's_sign": {"agree": 2, "disagree": 0}, "on_each_pair's_order": {"agree": 1, "disagree": 0}, "mean_difference": -0.065, "mean_absolute_difference_as_percent_of_the_mean_size": 1.7, "mean_absolute_difference_in_changes_between_members_as_percent_of_their_mean_size": 31.0}, "r²SCAN against HSE06": {"on_each_member's_sign": {"agree": 2, "disagree": 0}, "on_each_pair's_order": {"agree": 1, "disagree": 0}, "mean_difference": 0.31, "mean_absolute_difference_as_percent_of_the_mean_size": 8.2, "mean_absolute_difference_in_changes_between_members_as_percent_of_their_mean_size": 19.0}}}, {"quantity": "the energy that passivation takes up, in eV, with atoms exchanged with their elements and the Fermi level at mid-gap in the material that each member names", "methods_and_checks": [{"for": ["0%: a dangling bond on Si, backed by three Si (a centre of the Pb family), with Si"], "about": "Plane-wave PAW DFT, with waves that fade out about a cutoff of 510 eV and end at 561, the one k-point (¼, ¼, ¼) and 0.01 eV of Gaussian smearing. The meta-GGA r²SCAN and the screened hybrid HSE06 each relaxed all the atoms, at a fixed lattice. The learned potential PET-MAD proposed the forms. Each defect is in its lowest held charge, and a group such as OH is whole unless a note says otherwise. A layer's band edges are calculated apart, in the same functional on a k-mesh, and lined up by the potential at its inner atoms. They are the bulk material's, and lack a thin layer's confinement, though a monolayer's are those of the lone sheet. A crystal's have r²SCAN's shift from spin–orbit coupling, which nothing else has, and a glass's lie in the tails of its bands. Against 10 measured activation energies of H₂'s reaction with dangling bonds and of the H's loss, with zero-point terms, HSE06 was 0.35 eV off on average (16% of their size). That missed our marks, but beat predicting no change between like cases. The others' mean misses were: HISS 0.36 eV (17%), r²SCAN 0.39 eV (18%). At the Si and Ge of a channel, its barriers counted from H₂ in the gas were on average 0.33 eV too low (21%), and its energies to free an H atom 0.48 eV too high (18%). Some of the measured barriers count from H₂ dissolved in the oxide, which could move that first error by 0.1 eV (6%) either way. Those are all in Si, SiGe, SiC or SiO₂, and no other material's, passivant's or step's energy was checked. r²SCAN's anharmonic X–H stretches were on average 2.6% from 12 measured ones, some of them on free surfaces. That failed our check, as it did no better between like cases than predicting no change. Against 10 measured levels of dangling bonds at Si and SiC under SiO₂, HSE06 was 0.58 eV off on average (28% of the gap). That failed our check, as it did no better between like cases than predicting no change. On Si its +1/0 levels were on average 0.31 eV too low (28%), and its 0/−1 levels 0.13 eV too high (12%). On SiC those of a C adatom over a second-layer C, which may not be the measured centre, were 2.01 eV too high (62%). Against 46 measured levels of main-group defects in bulk crystals, placed in the middle of such stacks' channels, HSE06 gave a value for 43, and was 0.13 eV off on average (7% of the gap). That missed our marks, but beat predicting no change between like cases. Against 24 measured levels of transition metals placed likewise, HSE06 was 0.18 eV off on average (13% of the gap). That passed our check. Against 9 measured levels in insulators, which are less surely assigned, HSE06 gave a value for 7, and was 0.54 eV off on average (8% of the insulator's calculated gap), mostly too low. That missed our marks, but beat predicting no change between like cases. Against 36 measured valence offsets at insulators, HSE06 was 0.73 eV off on average (36% of their size), mostly too low. That missed our marks, but beat predicting no change between like cases. HSE06's isotropic hyperfine couplings were a median of 22% from 9 measured ones. That missed our marks, but beat predicting no change between like cases. For SiO₂ on Si(001) (model 3), the HSE06 barrier for holes from Si into amorphous SiO₂, as a mean over its interfaces, is 0.69 eV (15%) under the median of 4 laboratories' measurements. For SiO₂ on Si(001) (model 3), the HSE06 barrier for electrons from the valence edge of Si into amorphous SiO₂, as a mean over its interfaces, is 0.55 eV (13%) under the median of 2 laboratories' measurements. On SiO₂ on Si(001) (model 3): The disorder of so small a cell leaves a built-in field of about 0.5 V/nm in the film, in HSE06, which shifts its levels with depth."}, {"for": ["25%: a dangling bond on Si, backed by two Si and one Ge (a centre of the Pb family), with Si₀.₇₅Ge₀.₂₅"], "about": "Plane-wave PAW DFT, with waves that fade out about a cutoff of 510 eV and end at 561, the one k-point (¼, ¼, ¼) and 0.01 eV of Gaussian smearing. The meta-GGA r²SCAN and the screened hybrid HSE06 each relaxed all the atoms, at a fixed lattice. The learned potential PET-MAD proposed the forms. Each defect is in its lowest held charge, and a group such as OH is whole unless a note says otherwise. A layer's band edges are calculated apart, in the same functional on a k-mesh, and lined up by the potential at its inner atoms. They are the bulk material's, and lack a thin layer's confinement, though a monolayer's are those of the lone sheet. A crystal's have r²SCAN's shift from spin–orbit coupling, which nothing else has, and a glass's lie in the tails of its bands. Against 10 measured activation energies of H₂'s reaction with dangling bonds and of the H's loss, with zero-point terms, HSE06 was 0.35 eV off on average (16% of their size). That missed our marks, but beat predicting no change between like cases. The others' mean misses were: HISS 0.36 eV (17%), r²SCAN 0.39 eV (18%). At the Si and Ge of a channel, its barriers counted from H₂ in the gas were on average 0.33 eV too low (21%), and its energies to free an H atom 0.48 eV too high (18%). Some of the measured barriers count from H₂ dissolved in the oxide, which could move that first error by 0.1 eV (6%) either way. Those are all in Si, SiGe, SiC or SiO₂, and no other material's, passivant's or step's energy was checked. r²SCAN's anharmonic X–H stretches were on average 2.6% from 12 measured ones, some of them on free surfaces. That failed our check, as it did no better between like cases than predicting no change. Against 10 measured levels of dangling bonds at Si and SiC under SiO₂, HSE06 was 0.58 eV off on average (28% of the gap). That failed our check, as it did no better between like cases than predicting no change. On Si its +1/0 levels were on average 0.31 eV too low (28%), and its 0/−1 levels 0.13 eV too high (12%). On SiC those of a C adatom over a second-layer C, which may not be the measured centre, were 2.01 eV too high (62%). Against 46 measured levels of main-group defects in bulk crystals, placed in the middle of such stacks' channels, HSE06 gave a value for 43, and was 0.13 eV off on average (7% of the gap). That missed our marks, but beat predicting no change between like cases. Against 24 measured levels of transition metals placed likewise, HSE06 was 0.18 eV off on average (13% of the gap). That passed our check. Against 9 measured levels in insulators, which are less surely assigned, HSE06 gave a value for 7, and was 0.54 eV off on average (8% of the insulator's calculated gap), mostly too low. That missed our marks, but beat predicting no change between like cases. Against 36 measured valence offsets at insulators, HSE06 was 0.73 eV off on average (36% of their size), mostly too low. That missed our marks, but beat predicting no change between like cases. HSE06's isotropic hyperfine couplings were a median of 22% from 9 measured ones. That missed our marks, but beat predicting no change between like cases. On SiO₂ on strained Si₀.₇₅Ge₀.₂₅(001): The disorder of so small a cell leaves a built-in field of about 0.5 V/nm in the film, in HSE06, which shifts its levels with depth. The alloy's order has two planes of pure Si and two of half Ge in turn, which a trend with depth will follow. The three planes beside interface 2 have no Ge."}], "members": [{"member": "0%: a dangling bond on Si, backed by three Si (a centre of the Pb family), with Si", "note": "The stack was built round an H atom at this site, so a larger passivant may have less room than one that was there as the insulator grew. In HSE06 the passivant isn't only a cap, as it also bonds to other atoms: in charge +1, 0 and −1, Si97. Such a charge's energies aren't those of one bond. With the passivant: In HSE06's charge +1, 0 and −1 the defect's rebonding has left Si102 short of a bond, about 6 Å away and 1.1 Å into the Si from interface 1, Si(001) under SiO₂. In charge 0 an unpaired electron is centred there. A carrier on such an atom counts as staying at the defect, but the place given and the model of the images don't follow it there. ", "HSE06": -1.13, "HISS": -1.29, "r²SCAN": -1.3}, {"member": "25%: a dangling bond on Si, backed by two Si and one Ge (a centre of the Pb family), with Si₀.₇₅Ge₀.₂₅", "note": "At mid-gap HSE06 has the charge 0 when bare, and −1 with the passivant. The stack was built round an H atom at this site, so a larger passivant may have less room than one that was there as the insulator grew. In HSE06 the passivant isn't only a cap, as it also bonds to other atoms: in charge +1, Si105. Such a charge's energies aren't those of one bond. With the passivant: In HSE06's charge +1 every held start rebonded, so that the defect left the site at which it was made, or spread into the glass. A level to a charge that stayed includes that rearrangement, which needn't be undone when the carrier returns.", "HSE06": -0.71, "HISS": -0.74, "r²SCAN": -0.96}], "agreement": {"margin": 0.05, "all methods": {"on_each_member's_sign": {"agree": 2, "disagree": 0}, "on_each_pair's_order": {"agree": 1, "disagree": 0}}, "HISS against HSE06": {"on_each_member's_sign": {"agree": 2, "disagree": 0}, "on_each_pair's_order": {"agree": 1, "disagree": 0}, "mean_difference": -0.095, "mean_absolute_difference_as_percent_of_the_mean_size": 10.3, "mean_absolute_difference_in_changes_between_members_as_percent_of_their_mean_size": 31.0}, "r²SCAN against HSE06": {"on_each_member's_sign": {"agree": 2, "disagree": 0}, "on_each_pair's_order": {"agree": 1, "disagree": 0}, "mean_difference": -0.21, "mean_absolute_difference_as_percent_of_the_mean_size": 22.8, "mean_absolute_difference_in_changes_between_members_as_percent_of_their_mean_size": 19.0}}}, {"quantity": "the level +1/0 with the passivant, in eV over the valence edge of the material that each member names", "methods_and_checks": [{"for": ["0%: a dangling bond on Si, backed by three Si (a centre of the Pb family), with Si"], "about": "Plane-wave PAW DFT, with waves that fade out about a cutoff of 510 eV and end at 561, the one k-point (¼, ¼, ¼) and 0.01 eV of Gaussian smearing. The meta-GGA r²SCAN and the screened hybrid HSE06 each relaxed all the atoms, at a fixed lattice. The learned potential PET-MAD proposed the forms. Each defect is in its lowest held charge, and a group such as OH is whole unless a note says otherwise. A layer's band edges are calculated apart, in the same functional on a k-mesh, and lined up by the potential at its inner atoms. They are the bulk material's, and lack a thin layer's confinement, though a monolayer's are those of the lone sheet. A crystal's have r²SCAN's shift from spin–orbit coupling, which nothing else has, and a glass's lie in the tails of its bands. Against 10 measured activation energies of H₂'s reaction with dangling bonds and of the H's loss, with zero-point terms, HSE06 was 0.35 eV off on average (16% of their size). That missed our marks, but beat predicting no change between like cases. The others' mean misses were: HISS 0.36 eV (17%), r²SCAN 0.39 eV (18%). At the Si and Ge of a channel, its barriers counted from H₂ in the gas were on average 0.33 eV too low (21%), and its energies to free an H atom 0.48 eV too high (18%). Some of the measured barriers count from H₂ dissolved in the oxide, which could move that first error by 0.1 eV (6%) either way. Those are all in Si, SiGe, SiC or SiO₂, and no other material's, passivant's or step's energy was checked. r²SCAN's anharmonic X–H stretches were on average 2.6% from 12 measured ones, some of them on free surfaces. That failed our check, as it did no better between like cases than predicting no change. Against 10 measured levels of dangling bonds at Si and SiC under SiO₂, HSE06 was 0.58 eV off on average (28% of the gap). That failed our check, as it did no better between like cases than predicting no change. On Si its +1/0 levels were on average 0.31 eV too low (28%), and its 0/−1 levels 0.13 eV too high (12%). On SiC those of a C adatom over a second-layer C, which may not be the measured centre, were 2.01 eV too high (62%). Against 46 measured levels of main-group defects in bulk crystals, placed in the middle of such stacks' channels, HSE06 gave a value for 43, and was 0.13 eV off on average (7% of the gap). That missed our marks, but beat predicting no change between like cases. Against 24 measured levels of transition metals placed likewise, HSE06 was 0.18 eV off on average (13% of the gap). That passed our check. Against 9 measured levels in insulators, which are less surely assigned, HSE06 gave a value for 7, and was 0.54 eV off on average (8% of the insulator's calculated gap), mostly too low. That missed our marks, but beat predicting no change between like cases. Against 36 measured valence offsets at insulators, HSE06 was 0.73 eV off on average (36% of their size), mostly too low. That missed our marks, but beat predicting no change between like cases. HSE06's isotropic hyperfine couplings were a median of 22% from 9 measured ones. That missed our marks, but beat predicting no change between like cases. For SiO₂ on Si(001) (model 3), the HSE06 barrier for holes from Si into amorphous SiO₂, as a mean over its interfaces, is 0.69 eV (15%) under the median of 4 laboratories' measurements. For SiO₂ on Si(001) (model 3), the HSE06 barrier for electrons from the valence edge of Si into amorphous SiO₂, as a mean over its interfaces, is 0.55 eV (13%) under the median of 2 laboratories' measurements. On SiO₂ on Si(001) (model 3): The disorder of so small a cell leaves a built-in field of about 0.5 V/nm in the film, in HSE06, which shifts its levels with depth."}, {"for": ["25%: a dangling bond on Si, backed by two Si and one Ge (a centre of the Pb family), with Si₀.₇₅Ge₀.₂₅"], "about": "Plane-wave PAW DFT, with waves that fade out about a cutoff of 510 eV and end at 561, the one k-point (¼, ¼, ¼) and 0.01 eV of Gaussian smearing. The meta-GGA r²SCAN and the screened hybrid HSE06 each relaxed all the atoms, at a fixed lattice. The learned potential PET-MAD proposed the forms. Each defect is in its lowest held charge, and a group such as OH is whole unless a note says otherwise. A layer's band edges are calculated apart, in the same functional on a k-mesh, and lined up by the potential at its inner atoms. They are the bulk material's, and lack a thin layer's confinement, though a monolayer's are those of the lone sheet. A crystal's have r²SCAN's shift from spin–orbit coupling, which nothing else has, and a glass's lie in the tails of its bands. Against 10 measured activation energies of H₂'s reaction with dangling bonds and of the H's loss, with zero-point terms, HSE06 was 0.35 eV off on average (16% of their size). That missed our marks, but beat predicting no change between like cases. The others' mean misses were: HISS 0.36 eV (17%), r²SCAN 0.39 eV (18%). At the Si and Ge of a channel, its barriers counted from H₂ in the gas were on average 0.33 eV too low (21%), and its energies to free an H atom 0.48 eV too high (18%). Some of the measured barriers count from H₂ dissolved in the oxide, which could move that first error by 0.1 eV (6%) either way. Those are all in Si, SiGe, SiC or SiO₂, and no other material's, passivant's or step's energy was checked. r²SCAN's anharmonic X–H stretches were on average 2.6% from 12 measured ones, some of them on free surfaces. That failed our check, as it did no better between like cases than predicting no change. Against 10 measured levels of dangling bonds at Si and SiC under SiO₂, HSE06 was 0.58 eV off on average (28% of the gap). That failed our check, as it did no better between like cases than predicting no change. On Si its +1/0 levels were on average 0.31 eV too low (28%), and its 0/−1 levels 0.13 eV too high (12%). On SiC those of a C adatom over a second-layer C, which may not be the measured centre, were 2.01 eV too high (62%). Against 46 measured levels of main-group defects in bulk crystals, placed in the middle of such stacks' channels, HSE06 gave a value for 43, and was 0.13 eV off on average (7% of the gap). That missed our marks, but beat predicting no change between like cases. Against 24 measured levels of transition metals placed likewise, HSE06 was 0.18 eV off on average (13% of the gap). That passed our check. Against 9 measured levels in insulators, which are less surely assigned, HSE06 gave a value for 7, and was 0.54 eV off on average (8% of the insulator's calculated gap), mostly too low. That missed our marks, but beat predicting no change between like cases. Against 36 measured valence offsets at insulators, HSE06 was 0.73 eV off on average (36% of their size), mostly too low. That missed our marks, but beat predicting no change between like cases. HSE06's isotropic hyperfine couplings were a median of 22% from 9 measured ones. That missed our marks, but beat predicting no change between like cases. On SiO₂ on strained Si₀.₇₅Ge₀.₂₅(001): The disorder of so small a cell leaves a built-in field of about 0.5 V/nm in the film, in HSE06, which shifts its levels with depth. The alloy's order has two planes of pure Si and two of half Ge in turn, which a trend with depth will follow. The three planes beside interface 2 have no Ge."}], "members": [{"member": "0%: a dangling bond on Si, backed by three Si (a centre of the Pb family), with Si", "note": "The stack was built round an H atom at this site, so a larger passivant may have less room than one that was there as the insulator grew. In HSE06 the passivant isn't only a cap, as it also bonds to other atoms: in charge +1, 0 and −1, Si97. Such a charge's energies aren't those of one bond. With the passivant: In HSE06's charge +1, 0 and −1 the defect's rebonding has left Si102 short of a bond, about 6 Å away and 1.1 Å into the Si from interface 1, Si(001) under SiO₂. In charge 0 an unpaired electron is centred there. A carrier on such an atom counts as staying at the defect, but the place given and the model of the images don't follow it there. ", "HSE06": 0.25, "HISS": 0.36, "TASK": -0.09, "r²SCAN": 0.03}, {"member": "25%: a dangling bond on Si, backed by two Si and one Ge (a centre of the Pb family), with Si₀.₇₅Ge₀.₂₅", "note": "The stack was built round an H atom at this site, so a larger passivant may have less room than one that was there as the insulator grew. In HSE06 the passivant isn't only a cap, as it also bonds to other atoms: in charge +1, Si105. Such a charge's energies aren't those of one bond. With the passivant: In HSE06's charge +1 every held start rebonded, so that the defect left the site at which it was made, or spread into the glass. A level to a charge that stayed includes that rearrangement, which needn't be undone when the carrier returns.", "HSE06": 0.15, "HISS": 0.25, "TASK": -0.31, "r²SCAN": -0.17}], "agreement": {"margin": 0.05, "HISS against HSE06": {"on_each_member's_sign": {"agree": 2, "disagree": 0}, "on_each_pair's_order": {"agree": 1, "disagree": 0}, "mean_difference": 0.105, "mean_absolute_difference_as_percent_of_the_mean_size": 52.5, "mean_absolute_difference_in_changes_between_members_as_percent_of_their_mean_size": 10.0}, "TASK against HSE06": {"on_each_member's_sign": {"agree": 0, "disagree": 2}, "on_each_pair's_order": {"agree": 1, "disagree": 0}, "mean_difference": -0.4, "mean_absolute_difference_as_percent_of_the_mean_size": 200.0, "mean_absolute_difference_in_changes_between_members_as_percent_of_their_mean_size": 120.0}, "r²SCAN against HSE06": {"on_each_member's_sign": {"agree": 0, "disagree": 1, "too_close_to_tell": 1}, "on_each_pair's_order": {"agree": 1, "disagree": 0}, "mean_difference": -0.27, "mean_absolute_difference_as_percent_of_the_mean_size": 135.0, "mean_absolute_difference_in_changes_between_members_as_percent_of_their_mean_size": 100.0}}}, {"quantity": "the level 0/−1 with the passivant, in eV over the valence edge of the material that each member names", "methods_and_checks": [{"for": ["0%: a dangling bond on Si, backed by three Si (a centre of the Pb family), with Si"], "about": "Plane-wave PAW DFT, with waves that fade out about a cutoff of 510 eV and end at 561, the one k-point (¼, ¼, ¼) and 0.01 eV of Gaussian smearing. The meta-GGA r²SCAN and the screened hybrid HSE06 each relaxed all the atoms, at a fixed lattice. The learned potential PET-MAD proposed the forms. Each defect is in its lowest held charge, and a group such as OH is whole unless a note says otherwise. A layer's band edges are calculated apart, in the same functional on a k-mesh, and lined up by the potential at its inner atoms. They are the bulk material's, and lack a thin layer's confinement, though a monolayer's are those of the lone sheet. A crystal's have r²SCAN's shift from spin–orbit coupling, which nothing else has, and a glass's lie in the tails of its bands. Against 10 measured activation energies of H₂'s reaction with dangling bonds and of the H's loss, with zero-point terms, HSE06 was 0.35 eV off on average (16% of their size). That missed our marks, but beat predicting no change between like cases. The others' mean misses were: HISS 0.36 eV (17%), r²SCAN 0.39 eV (18%). At the Si and Ge of a channel, its barriers counted from H₂ in the gas were on average 0.33 eV too low (21%), and its energies to free an H atom 0.48 eV too high (18%). Some of the measured barriers count from H₂ dissolved in the oxide, which could move that first error by 0.1 eV (6%) either way. Those are all in Si, SiGe, SiC or SiO₂, and no other material's, passivant's or step's energy was checked. r²SCAN's anharmonic X–H stretches were on average 2.6% from 12 measured ones, some of them on free surfaces. That failed our check, as it did no better between like cases than predicting no change. Against 10 measured levels of dangling bonds at Si and SiC under SiO₂, HSE06 was 0.58 eV off on average (28% of the gap). That failed our check, as it did no better between like cases than predicting no change. On Si its +1/0 levels were on average 0.31 eV too low (28%), and its 0/−1 levels 0.13 eV too high (12%). On SiC those of a C adatom over a second-layer C, which may not be the measured centre, were 2.01 eV too high (62%). Against 46 measured levels of main-group defects in bulk crystals, placed in the middle of such stacks' channels, HSE06 gave a value for 43, and was 0.13 eV off on average (7% of the gap). That missed our marks, but beat predicting no change between like cases. Against 24 measured levels of transition metals placed likewise, HSE06 was 0.18 eV off on average (13% of the gap). That passed our check. Against 9 measured levels in insulators, which are less surely assigned, HSE06 gave a value for 7, and was 0.54 eV off on average (8% of the insulator's calculated gap), mostly too low. That missed our marks, but beat predicting no change between like cases. Against 36 measured valence offsets at insulators, HSE06 was 0.73 eV off on average (36% of their size), mostly too low. That missed our marks, but beat predicting no change between like cases. HSE06's isotropic hyperfine couplings were a median of 22% from 9 measured ones. That missed our marks, but beat predicting no change between like cases. For SiO₂ on Si(001) (model 3), the HSE06 barrier for holes from Si into amorphous SiO₂, as a mean over its interfaces, is 0.69 eV (15%) under the median of 4 laboratories' measurements. For SiO₂ on Si(001) (model 3), the HSE06 barrier for electrons from the valence edge of Si into amorphous SiO₂, as a mean over its interfaces, is 0.55 eV (13%) under the median of 2 laboratories' measurements. On SiO₂ on Si(001) (model 3): The disorder of so small a cell leaves a built-in field of about 0.5 V/nm in the film, in HSE06, which shifts its levels with depth."}, {"for": ["25%: a dangling bond on Si, backed by two Si and one Ge (a centre of the Pb family), with Si₀.₇₅Ge₀.₂₅"], "about": "Plane-wave PAW DFT, with waves that fade out about a cutoff of 510 eV and end at 561, the one k-point (¼, ¼, ¼) and 0.01 eV of Gaussian smearing. The meta-GGA r²SCAN and the screened hybrid HSE06 each relaxed all the atoms, at a fixed lattice. The learned potential PET-MAD proposed the forms. Each defect is in its lowest held charge, and a group such as OH is whole unless a note says otherwise. A layer's band edges are calculated apart, in the same functional on a k-mesh, and lined up by the potential at its inner atoms. They are the bulk material's, and lack a thin layer's confinement, though a monolayer's are those of the lone sheet. A crystal's have r²SCAN's shift from spin–orbit coupling, which nothing else has, and a glass's lie in the tails of its bands. Against 10 measured activation energies of H₂'s reaction with dangling bonds and of the H's loss, with zero-point terms, HSE06 was 0.35 eV off on average (16% of their size). That missed our marks, but beat predicting no change between like cases. The others' mean misses were: HISS 0.36 eV (17%), r²SCAN 0.39 eV (18%). At the Si and Ge of a channel, its barriers counted from H₂ in the gas were on average 0.33 eV too low (21%), and its energies to free an H atom 0.48 eV too high (18%). Some of the measured barriers count from H₂ dissolved in the oxide, which could move that first error by 0.1 eV (6%) either way. Those are all in Si, SiGe, SiC or SiO₂, and no other material's, passivant's or step's energy was checked. r²SCAN's anharmonic X–H stretches were on average 2.6% from 12 measured ones, some of them on free surfaces. That failed our check, as it did no better between like cases than predicting no change. Against 10 measured levels of dangling bonds at Si and SiC under SiO₂, HSE06 was 0.58 eV off on average (28% of the gap). That failed our check, as it did no better between like cases than predicting no change. On Si its +1/0 levels were on average 0.31 eV too low (28%), and its 0/−1 levels 0.13 eV too high (12%). On SiC those of a C adatom over a second-layer C, which may not be the measured centre, were 2.01 eV too high (62%). Against 46 measured levels of main-group defects in bulk crystals, placed in the middle of such stacks' channels, HSE06 gave a value for 43, and was 0.13 eV off on average (7% of the gap). That missed our marks, but beat predicting no change between like cases. Against 24 measured levels of transition metals placed likewise, HSE06 was 0.18 eV off on average (13% of the gap). That passed our check. Against 9 measured levels in insulators, which are less surely assigned, HSE06 gave a value for 7, and was 0.54 eV off on average (8% of the insulator's calculated gap), mostly too low. That missed our marks, but beat predicting no change between like cases. Against 36 measured valence offsets at insulators, HSE06 was 0.73 eV off on average (36% of their size), mostly too low. That missed our marks, but beat predicting no change between like cases. HSE06's isotropic hyperfine couplings were a median of 22% from 9 measured ones. That missed our marks, but beat predicting no change between like cases. On SiO₂ on strained Si₀.₇₅Ge₀.₂₅(001): The disorder of so small a cell leaves a built-in field of about 0.5 V/nm in the film, in HSE06, which shifts its levels with depth. The alloy's order has two planes of pure Si and two of half Ge in turn, which a trend with depth will follow. The three planes beside interface 2 have no Ge."}], "members": [{"member": "0%: a dangling bond on Si, backed by three Si (a centre of the Pb family), with Si", "note": "The stack was built round an H atom at this site, so a larger passivant may have less room than one that was there as the insulator grew. In HSE06 the passivant isn't only a cap, as it also bonds to other atoms: in charge +1, 0 and −1, Si97. Such a charge's energies aren't those of one bond. With the passivant: In HSE06's charge +1, 0 and −1 the defect's rebonding has left Si102 short of a bond, about 6 Å away and 1.1 Å into the Si from interface 1, Si(001) under SiO₂. In charge 0 an unpaired electron is centred there. A carrier on such an atom counts as staying at the defect, but the place given and the model of the images don't follow it there. ", "HSE06": 1.14, "HISS": 1.51, "TASK": 1.06, "r²SCAN": 0.89}, {"member": "25%: a dangling bond on Si, backed by two Si and one Ge (a centre of the Pb family), with Si₀.₇₅Ge₀.₂₅", "note": "The stack was built round an H atom at this site, so a larger passivant may have less room than one that was there as the insulator grew. In HSE06 the passivant isn't only a cap, as it also bonds to other atoms: in charge +1, Si105. Such a charge's energies aren't those of one bond. With the passivant: In HSE06's charge +1 every held start rebonded, so that the defect left the site at which it was made, or spread into the glass. A level to a charge that stayed includes that rearrangement, which needn't be undone when the carrier returns.", "HSE06": 0.15, "HISS": 0.32, "TASK": -0.11, "r²SCAN": -0.07}], "agreement": {"margin": 0.05, "HISS against HSE06": {"on_each_member's_sign": {"agree": 2, "disagree": 0}, "on_each_pair's_order": {"agree": 1, "disagree": 0}, "mean_difference": 0.27, "mean_absolute_difference_as_percent_of_the_mean_size": 41.9, "mean_absolute_difference_in_changes_between_members_as_percent_of_their_mean_size": 20.2}, "TASK against HSE06": {"on_each_member's_sign": {"agree": 1, "disagree": 1}, "on_each_pair's_order": {"agree": 1, "disagree": 0}, "mean_difference": -0.17, "mean_absolute_difference_as_percent_of_the_mean_size": 26.4, "mean_absolute_difference_in_changes_between_members_as_percent_of_their_mean_size": 18.2}, "r²SCAN against HSE06": {"on_each_member's_sign": {"agree": 1, "disagree": 1}, "on_each_pair's_order": {"agree": 1, "disagree": 0}, "mean_difference": -0.235, "mean_absolute_difference_as_percent_of_the_mean_size": 36.4, "mean_absolute_difference_in_changes_between_members_as_percent_of_their_mean_size": 3.0}}}]}